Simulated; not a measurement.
{"formula": "TlCaI3", "space_group": "Cmcm", "property": "band gap", "method": {"name": "HSE06, without phonons or spin–orbit coupling, but for the values that name the coupling", "program": "dft", "known_error": "In our tests on ten halides of Tl or Pb, HSE06 without spin–orbit coupling missed the measured gap by 0.3 eV on average, either way."}, "notes": ["HSE06's band edges were sought on its k-mesh, at points where the ground state's bands lie at or near their edges, and where its own levels pointed to a narrower gap. So a place that symmetry doesn't fix is usually taken from those bands, and is only rough.", "The change that spin–orbit coupling makes to the gap is from HSE06 made self-consistent with it.", "In our tests on five halides of Tl or Pb, HSE06's gap with the coupling was 0.4 to 1.0 eV narrower than the measured one.", "Coordinates of k are in the reciprocal axes of the conventional cell."], "structure": {"cell": {"a": 4.523, "b": 14.877, "c": 11.571}, "sites": [["Tl", "4c", 0, 0.2541, 0.25], ["Ca", "4a", 0, 0, 0], ["I", "4c", 0, 0.9277, 0.25], ["I", "8f", 0, 0.3608, 0.5544]], "relaxed_in": "r²SCAN+rVV10", "starting_structure": "a calculated one from the Materials Project"}, "values": {"band_gap_eV": 4.09, "gap_type": "indirect", "valence_top_at": "near k = (0, 0.41, 0.27)", "conduction_bottom_at": "zone-boundary point k = (0, 1, 0)", "least_direct_gap_eV": 4.23, "least_direct_gap_at": "near k = (0, 0.82, 0)", "band_gap_with_spin_orbit_eV": 3.68, "least_direct_gap_with_spin_orbit_eV": 3.78}, "ground_state": {"method": "r²SCAN+rVV10", "program": "dft", "energy_above_hull_meV_per_atom": 0, "band_gap_eV": 3.61, "band_gap_with_spin_orbit_eV": 3.23, "magnetic_order": "none"}, "notes_on_the_results": {"notes": ["At their nearest, the two edges' k-points lie 0.29 Å⁻¹ apart."]}, "run_times": {"this_property": ["HSE06 single point with band energies, 2 runs (10 atoms): 14 s (12 k-points, bands at 3 k-points) and 34 s (20 k-points, bands at 7 k-points) on 16 vCPUs.", "HSE06+SOC single point with band energies (10 atoms, 12 k-points, bands at 3 k-points): 89 s on 32 vCPUs (Intel Xeon).", "Together these used 60 vCPU-minutes."]}}